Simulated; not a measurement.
{"molecule": "HCOCl", "what": "The cross section and rate for the ionisation of formyl chloride by electrons, with its polarisability, in the gas", "formula": "CHClO", "about": "Each species is calculated as one molecule in vacuum, in its lowest form found. Molecules are chosen to fill series, and some have never been made.", "method": {"structure": "The lowest form found of the neutral, a singlet, from starts that the learned potential OrbMol-v2 proposed. It was relaxed in ωB97X-D3(BJ), in PySCF.", "cross_section": "The binary-encounter-Bethe (BEB) model of Kim and Rudd (Phys. Rev. A 50, 3954), a formula with no fitted constant, on the binding and kinetic energies of Hartree–Fock orbitals from PySCF 2.15.1. Those are in def2-TZVP. The level with the largest share (96%) of the orbital that ωB97X-D3(BJ)'s ion lacks is moved to ωB97M-V's vertical ionisation energy, as is any that lies above that, and the others keep Hartree–Fock's energies, which are often too deep. The rates depend strongly on those levels, so they're rougher than the peak. It's the total over all the ions that a collision gives, but leaves out excitation followed by autoionisation. Orbitals of like energies are listed together. Atoms beyond Ne have that basis uncontracted, and SBKJC core potentials, after Huo and Kim (Chem. Phys. Lett. 319, 576). Ionisation from those cores is left out.", "on_G₀W₀'s_levels": "The same sum, on ωB97X-D3(BJ)'s orbitals in that basis, with their binding energies from PySCF's G₀W₀ (density-fitted, by analytic continuation), and with no level moved. Each estimates a band of the photoelectron spectrum, without spin–orbit coupling, though beyond about 20 eV a real band often breaks up into satellites. Levels that DFT puts deeper than 40 eV only keep DFT's energies, and are marked so. A level's make-up is Löwdin's, in the free atoms' orbitals.", "dipole_and_polarisability": "ωB97M-V without its VV10 term, in PySCF, with all electrons in x2c-TZVPPall and diffuse functions. The polarisability is the electronic part alone, from the dipole in small static fields."}, "checks_against_measurements": ["On 13 measured peak cross sections of main-group molecules (etchants, CO2 and halides of Si, Ga, Ge and Sn), BEB on Hartree–Fock's levels is off by a mean of 1.54 Å² (20.6%), and it misses the limits that were set beforehand (20% in values, 50% in their differences, and 85% of those with the right sign). Its mean signed error is -9.8%, and its largest is 3.71 Å². Its differences between related molecules are 38% off, and 10 of the 11 that are clearly not zero have the right sign. On those 13, BEB on G₀W₀'s levels is off by 22.7%, and misses the limits too. On 7 more (alcohols, oxides of nitrogen and C2H2), which are too few to judge, the two are off by 12.5% and 20.6%, or 16.1% and 19.5% with a rough value for SiMe4.", "The rates, and the cross sections away from the peak, aren't checked.", "On 240 measured photoelectron bands up to 20 eV, of 50 small closed-shell molecules with no metal (matched in order), G₀W₀ is off by a mean of 0.24 eV (1.6%) and at most 1.0 eV, which passes the limit of 3% that was set beforehand. On 58 measured first bands of closed shells, many with heavy atoms, G₀W₀ is off by a mean of 0.15 eV (1.3%) and at most 0.5 eV, which passes the limit of 3% that was set beforehand. Radicals' aren't checked.", "On 16 measured polarisabilities (of hydrides, halides, three metallocenes and OsO4), ωB97M-V is off by a mean of 0.31 Å³ (3.6%), which passes the limit of 6% that was set beforehand, as do its trends. It had no case like this one, so this counts as unchecked."], "vertical_ionisation_energy_eV": {"ωB97M-V": 11.57, "PBE0-D3(BJ)": 11.51, "r²SCAN-D4": 11.46, "B2GP-PLYP-D3(BJ)": 11.7, "CCSD(T)": 11.69}, "Hartree–Fock_orbitals_[binding_eV,kinetic_eV,electrons]": [[12.9, 51.4, 2, "moved to the ionisation energy"], [13.0, 30.6, 2], [13.2, 25.6, 2], [16.5, 42.4, 2], [18.3, 47.3, 2], [19.5, 52.3, 2], [23.3, 41.8, 2], [31.3, 19.8, 2], [39.7, 73.5, 2], [310.6, 436.1, 2], [560.7, 794.4, 2]], "BEB_cross_section_Å²": {"12 eV": 0.0291, "15 eV": 0.527, "20 eV": 1.69, "30 eV": 3.69, "50 eV": 5.55, "70 eV": 6.1, "100 eV": 6.1, "200 eV": 5.01, "500 eV": 3.02, "1000 eV": 1.85}, "its_peak": {"eV": 84, "Å²": 6.16}, "BEB_rate_coefficient_for_Maxwellian_electrons_m³_per_s": {"kT = 2 eV": {"value": 6.7e-17, "with_the_methods'_highest_and_lowest_ionisation_energies": [6.5e-17, 6.9e-17]}, "kT = 3 eV": {"value": 7.3e-16, "with_the_methods'_highest_and_lowest_ionisation_energies": [7.2e-16, 7.5e-16]}, "kT = 5 eV": {"value": 5.9e-15, "with_the_methods'_highest_and_lowest_ionisation_energies": [5.8e-15, 6e-15]}, "kT = 10 eV": {"value": 3.6e-14, "with_the_methods'_highest_and_lowest_ionisation_energies": [3.6e-14, 3.6e-14]}}, "on_G₀W₀'s_levels": {"G₀W₀_levels_[binding_eV,kinetic_eV,electrons,make-up]": [[11.8, 55.0, 2, "65% O 2p, 23% Cl 3p"], [12.5, 25.7, 2, "95% Cl 3p"], [12.5, 31.4, 2, "82% Cl 3p"], [15.8, 44.2, 2, "48% O 2p, 38% C 2p"], [16.7, 56.8, 2, "52% O 2p"], [17.6, 43.6, 2, "33% O 2p, 28% C 2p"], [21.1, 40.4, 2, "22% C 2s, 21% C 2p"], [26.6, 20.6, 2, "69% Cl 3s"], [34.1, 74.1, 2, "55% O 2s, 20% C 2s"], [284.0, 435.5, 2, "99% C 1s", "DFT's"], [524.1, 793.8, 2, "100% O 1s", "DFT's"]], "BEB_cross_section_Å²": {"12 eV": 0.0119, "15 eV": 0.613, "20 eV": 1.94, "30 eV": 4.14, "50 eV": 6.14, "70 eV": 6.68, "100 eV": 6.64, "200 eV": 5.42, "500 eV": 3.25, "1000 eV": 1.98}, "its_peak": {"eV": 81, "Å²": 6.73}, "BEB_rate_coefficient_for_Maxwellian_electrons_m³_per_s": {"kT = 2 eV": 7.7e-17, "kT = 3 eV": 8.4e-16, "kT = 5 eV": 6.7e-15, "kT = 10 eV": 4e-14}, "agreement": "Its first level, at 11.80 eV, is 2% above ωB97M-V's vertical ionisation energy. Its peak is 9% above that on Hartree–Fock's levels, and its rate at kT = 3 eV is 15% above theirs."}, "in_ωB97M-V": {"dipole_moment_D": 1.88, "mean_polarisability_Å³": 4.75}, "atoms_in_ωB97X-D3(BJ)_Å": "C 0.000 0.000 0.000; O 0.301 -0.707 -0.895; H -0.038 1.096 -0.023; Cl -0.461 -0.592 1.593", "run_times": ["ωB97X-D3(BJ) relaxations of a neutral species, with its vibrations, and its single points in four functionals and with spin–orbit coupling, and its ions at that structure, its Hartree–Fock orbitals and its dipole in small fields, in PySCF (4 atoms): 92 s on 4 vCPUs (AMD EPYC).", "ωB97X-D3(BJ) single points of a neutral and its cation, with the neutral's Hartree–Fock orbitals and G0W0 levels, in PySCF (4 atoms): 16 s on 4 vCPUs (AMD EPYC)."]}